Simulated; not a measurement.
{"title": "On bare bixbyite Y₂O₃(111), NbCl₅ hands one Cl to one Y atom, while the rest of it bonds to an O atom", "sort": "barrier of a ligand's transfer to an oxide", "process": "A model of a step in thermal atomic layer etching. Materials and reagents are varied systematically, so this pair needn't be a known or workable etch.", "equation": "O* + NbCl₅ → O–NbCl₄* + Cl*", "notation": "A star marks what is bound to the surface. Each gas is the one written molecule, though some would condense or form dimers, as those of Al and Ga do strongly.", "surface": "bare bixbyite Y₂O₃(111). The reacting atom is one of the top Y atoms, chosen for its low coordination. It starts with 5 O as neighbours. This case's own search only sought paths that hand the ligand to that atom. On the given route the gas never touches it, and the Cl goes straight to one of its neighbours.", "series": [{"series": "On oxides, NbCl₅ hands one Cl to a metal atom, while the rest of it bonds to an O atom", "what_changes": "the surface", "here": "bare bixbyite Y₂O₃(111)"}, {"series": "On the (111) face of a bixbyite oxide, NbCl₅ hands one Cl to a metal atom, while the rest of it bonds to an O atom", "what_changes": "the compound", "here": "Y₂O₃"}, {"series": "On bare bixbyite Y₂O₃(111), a reagent hands one Cl to one Y atom, while the rest of it bonds to an O atom", "what_changes": "the reagent", "here": "NbCl₅"}], "method": {"slab": "The slab was cut from the bulk crystal, with 3 trilayers, of which the lowest is held. Its back is bare and relaxed. For this record DFT relaxed all but the 40 held atoms of the slab's 120 (Y₄₈O₇₂), in a periodic cell of 14.97 by 14.97 Å at 120° (1.94 nm²) that is 25 Å high.", "dft": "Plane-wave PAW DFT, with a cutoff of 540 eV (around which the plane waves fade out), the Γ point alone, Gaussian smearing of 0.02 eV and a dipole correction. Each gas is one molecule in a box, at the same cutoff. Structures were converged on r²SCAN+rVV10's own forces, to 0.03 eV/Å unless a doubt says otherwise, by our optimiser, in which a learned potential only chooses the next point. Each energy is then a single point with a search for lower electronic states, magnetic ones included. The values in HSE06-D3(BJ), rev-vdW-DF2 and RPBE are such single points on r²SCAN+rVV10's structures, and not those methods' own minima or saddles. RPBE has no dispersion term, so can put a state that dispersion binds, as it does a large adsorbed molecule, far too high.", "search": "Paths were searched with the potential PET-MAD (PET-MAD-S 1.6, learned from r²SCAN without spin), with D3(BJ) added. From 40 choices of reacting atoms it relaxed 193 poses with the bonds half made, tried to climb from 20 of them to saddles, and drove the bonds from 20 other starts, and found 9 paths, repeats included. The choices were of these sorts: Nb goes to a bridging O of the same Y atom; Nb goes to a bridging O that isn't bonded to that Y atom. 3 of the lowest paths were then tried in the DFT run that gave the path that was first chosen. Each saddle has a negative curvature in DFT, and was followed down on both sides. A lower path, or another reaction altogether, may exist. Any barrier between the gas and the path's start wasn't searched for in DFT.", "zero_point_terms": "They are harmonic, from the vibrations of 16 atoms at and around the reacting bonds, with all the others held.", "warnings": "The optimiser's points go through the program's interface for dynamics, which can warn of a trajectory's energy whenever the search jumps to an unrelated structure. A real change of electronic state at a given structure shows against its single point, and is then listed as a doubt."}, "known_errors": ["This sort of step hasn't been checked against measurements on surfaces.", "A search with twice the effort and another seed led DFT to a highest saddle or a product over 0.1 eV lower in 8 of 28 repeated cases (by up to 1.19 eV), and to another sort of outcome in 3. On bare oxides alone, it found a lower one in 4 of 7. A finer k-mesh changed 14 cases' energies by 0.003 eV on average (0.4% of their mean size), and by at most 0.01.", "Molecules and crystals passed our check of the changes between like cases, against measured or tabulated enthalpies, which include the vibrations that these energies lack. r²SCAN+rVV10's mean errors, with their shares of the enthalpies' mean size, were 0.17 eV (5%) for 19 sublimations of halides, 0.10 eV (9%) for 13 gaseous dimers and adducts, 0.31 eV (33%) for 9 gas reactions that each exchange two to four F for Cl (half of it from InF₃ alone) and 0.33 eV (35%) for 4 reactions that form gaseous acetylacetonates. In the first two groups its values mostly lie above the enthalpies. On r²SCAN+rVV10's structures the four shares were 4, 8, 50 and 52% in HSE06-D3(BJ); 11, 10, 39 and 46% in rev-vdW-DF2; 43, 42, 41 and 53% in RPBE; 4, 5, 35 and 24% in ωB97M-V.", "Energies are electronic ones, extrapolated to no smearing, with no zero-point, thermal or entropy terms and no spin–orbit coupling. They hold for this slab and coverage, and the slab's size wasn't varied for this case.", "Products in which the halogen has also taken the site of one of the surface's O weren't sought, so the series leave out the few that turned up. "], "doubts": ["Some of these results are doubtful; see the notes after them."], "reacting_bonds": {"site_and_mechanism": "Nb goes to a bridging O that isn't bonded to that Y atom", "bonds_to_form": ["Cl123–Y106", "Nb121–O112"], "bonds_to_break": ["Nb121–Cl123"]}, "outcome": "One saddle was found on the path. ", "values": [{"quantity": "barrier", "definition": "The energy of the saddle less that of the path's start.", "eV": {"r²SCAN+rVV10": 0.18, "HSE06-D3(BJ)": 0.17, "rev-vdW-DF2": 0.15, "RPBE": -0.02}, "agreement": "The slab's 3 methods with dispersion span 0.03 eV, or 17% of r²SCAN+rVV10's value.", "zero_point_term_to_add_eV": {"r²SCAN+rVV10": -0.01}}, {"quantity": "saddle's energy from the gas", "definition": "The energy of the saddle less that of the reactants apart. It's negative where the saddle lies below the gas's level.", "eV": {"r²SCAN+rVV10": -3.92, "HSE06-D3(BJ)": -4.25, "rev-vdW-DF2": -3.49, "RPBE": -2.31}, "agreement": "The slab's 3 methods with dispersion agree on the sign, and span 0.76 eV, or 19% of r²SCAN+rVV10's value. RPBE, without dispersion, has the same sign as r²SCAN+rVV10.", "zero_point_term_to_add_eV": {"r²SCAN+rVV10": 0.01}}, {"quantity": "reverse barrier", "definition": "The energy of the saddle less that of the path's end.", "eV": {"r²SCAN+rVV10": 0.4, "HSE06-D3(BJ)": 0.41, "rev-vdW-DF2": 0.38, "RPBE": 0.4}, "agreement": "The slab's 3 methods with dispersion span 0.03 eV, or 7% of r²SCAN+rVV10's value.", "zero_point_term_to_add_eV": {"r²SCAN+rVV10": -0.01}}, {"quantity": "adsorption energy", "definition": "The energy of the path's start less that of the reactants apart. It's negative where the gas binds. That state is a chemically bound adduct, with Nb121–O112 formed. Only places near the reacting sites were searched.", "eV": {"r²SCAN+rVV10": -4.1, "HSE06-D3(BJ)": -4.41, "rev-vdW-DF2": -3.64, "RPBE": -2.29}, "agreement": "The slab's 3 methods with dispersion agree on the sign, and span 0.77 eV, or 19% of r²SCAN+rVV10's value. RPBE, without dispersion, has the same sign as r²SCAN+rVV10.", "zero_point_term_to_add_eV": {"r²SCAN+rVV10": 0.01}}, {"quantity": "reaction energy", "definition": "The energy of the path's end less that of the reactants apart. It's negative where the step releases energy. The product is the minimum in which this path ends, and may not be the lowest.", "eV": {"r²SCAN+rVV10": -4.32, "HSE06-D3(BJ)": -4.65, "rev-vdW-DF2": -3.87, "RPBE": -2.71}, "agreement": "The slab's 3 methods with dispersion agree on the sign, and span 0.78 eV, or 18% of r²SCAN+rVV10's value. RPBE, without dispersion, has the same sign as r²SCAN+rVV10.", "zero_point_term_to_add_eV": {"r²SCAN+rVV10": 0.01}}, {"quantity": "reaction energy to the lowest product found", "definition": "The same equation's energy, to the lowest product of a separate search over sites and conformers, which a learned potential proposed and DFT relaxed. No path to that product was calculated. This case's series take this value. Its route or site: Nb goes to a bridging O that isn't bonded to that Y atom. In it Y106 is bonded to O115, O80, O109, O111 and O88; O112 is bonded to Nb121, Y101 and Y94; Nb121 is bonded to O112, O92, Cl125, Cl123, Cl126 and Cl122; Cl124 is bonded to Y103, Y99 and Y97. In that product the ligand is mainly on another metal atom than the reacting one.", "eV": {"r²SCAN+rVV10": -4.86, "HSE06-D3(BJ)": -5.26, "rev-vdW-DF2": -4.32, "RPBE": -3.02}, "agreement": "The slab's 3 methods with dispersion agree on the sign, and span 0.94 eV, or 19% of r²SCAN+rVV10's value. RPBE, without dispersion, has the same sign as r²SCAN+rVV10."}], "rate_constants": {"about": "log₁₀ of rates in s⁻¹ over one saddle at one site, by harmonic transition-state theory. Each takes its method's energies, and r²SCAN+rVV10's quantum vibrations of the atoms that the zero-point terms cover, with those under 50 cm⁻¹ raised to that. The spread is that of the methods with dispersion. It isn't the whole error, since tunnelling, other paths, anharmonic motion and the other atoms' entropy are left out. None is given where a barrier is too low for the theory, or from a molecule that the method binds by under 3kT. They haven't been checked against measurements, and aren't rates of growth or etching.", "tables": [{"of": "From the path's start over the saddle. The molecule can desorb instead, so this doesn't rank gases by how readily they react.", "rates": [{"celsius": 150, "log10_per_second": {"r²SCAN+rVV10": 10.4, "HSE06-D3(BJ)": 10.6, "rev-vdW-DF2": 10.8, "RPBE": null}, "spread_in_decades": 0.4}, {"celsius": 250, "log10_per_second": {"r²SCAN+rVV10": 10.9, "HSE06-D3(BJ)": 11.0, "rev-vdW-DF2": 11.2, "RPBE": null}, "spread_in_decades": 0.3}, {"celsius": 350, "log10_per_second": {"r²SCAN+rVV10": 11.1, "HSE06-D3(BJ)": 11.3, "rev-vdW-DF2": 11.4, "RPBE": null}, "spread_in_decades": 0.3}]}, {"of": "Backwards from the path's end over the saddle.", "rates": [{"celsius": 150, "log10_per_second": {"r²SCAN+rVV10": 7.7, "HSE06-D3(BJ)": 7.6, "rev-vdW-DF2": 7.9, "RPBE": 7.7}, "spread_in_decades": 0.3}, {"celsius": 250, "log10_per_second": {"r²SCAN+rVV10": 8.6, "HSE06-D3(BJ)": 8.5, "rev-vdW-DF2": 8.7, "RPBE": 8.6}, "spread_in_decades": 0.2}, {"celsius": 350, "log10_per_second": {"r²SCAN+rVV10": 9.2, "HSE06-D3(BJ)": 9.1, "rev-vdW-DF2": 9.3, "RPBE": 9.2}, "spread_in_decades": 0.2}]}]}, "notes": ["The ligand lands beside the reacting atom, on Y101, Y108 and Y96, and not Y106.", "The bond Nb121–O112 is already made at the path's start, so the reagent is chemically bound there, and any barrier to that bond's forming is unknown."], "states": {"about": "All of these are r²SCAN+rVV10's, unless a key names another method. An atom's number is its place in the cell, and a bonded neighbour is any atom within about 1.3 times the sum of the covalent radii, which at a saddle can be a mere contact. Energies count from the surface before the step, with any arriving gas far away. An imaginary wavenumber is from DFT's curvature along a direction that the optimiser's model gave, so its size is a lower limit. A slab's gap and edges are those of the whole thin slab at its k-points, surface states and underside included, so they aren't the material's own. Where a molecule has no bound empty level, its LUMO is a state of its box. The dipole is the whole cell's, and is positive where its positive end is on top. A bond is called parted once it's over a fifth longer than at first, so its atoms can still be bonded neighbours.", "in_order": [{"state": "the surface before the step", "is": "a minimum", "bonded_neighbours_Å": {"Y106": "O115 2.18, O80 2.20, O111 2.24, O109 2.24, O88 2.40", "O112": "Y101 2.17, Y94 2.19, Y98 2.20"}, "bader_charges_e": {"Y106": 2.19, "O112": -1.46}, "gap_eV": {"r²SCAN+rVV10": 3.51, "HSE06-D3(BJ)": 4.38}, "band_edges_from_the_vacuum_eV": {"r²SCAN+rVV10": {"highest_filled": -5.7, "lowest_empty": -2.19}, "HSE06-D3(BJ)": {"highest_filled": -6.37, "lowest_empty": -1.99}}, "dipole_e_Å": 0.0}, {"state": "the arriving gas", "is": "a molecule of NbCl₅", "lengths_Å": {"Nb121–Cl123": 2.32}, "bonded_neighbours_Å": {"Nb121": "Cl125 2.27, Cl124 2.27, Cl126 2.27, Cl123 2.32, Cl122 2.32", "Cl123": "Nb121 2.32"}, "bader_charges_e": {"Nb121": 2.41, "Cl123": -0.51}, "homo_lumo_gap_eV": {"r²SCAN+rVV10": 3.18, "HSE06-D3(BJ)": 4.05}}, {"state": "the path's start", "is": "a minimum", "energy_eV": -4.1, "lengths_Å": {"Cl123–Y106": 5.3, "Nb121–O112": 1.86, "Nb121–Cl123": 2.42}, "bonded_neighbours_Å": {"Y106": "O80 2.19, O115 2.19, O111 2.23, O109 2.23, O88 2.38", "O112": "Nb121 1.86, Y94 2.41, Y101 2.50, Y98 2.61", "Nb121": "O112 1.86, Cl125 2.27, Cl122 2.34, Cl123 2.42, Cl126 2.43, Cl124 2.74", "Cl123": "Nb121 2.42, Y101 2.91"}, "bader_charges_e": {"Y106": 2.19, "O112": -1.22, "Nb121": 2.52, "Cl123": -0.62, "sum over the atoms from the gas": -0.5}, "gap_eV": {"r²SCAN+rVV10": 1.19, "HSE06-D3(BJ)": 2.14}, "dipole_e_Å": -0.69, "other_bonds_since_the_reactants": "Y94–Cl124, Y94–Cl126, Y96–Cl124 and Y101–Cl123 formed, and Nb121–Cl124 parted"}, {"state": "the saddle", "is": "a saddle", "energy_eV": -3.92, "lengths_Å": {"Cl123–Y106": 6.01, "Nb121–O112": 1.85, "Nb121–Cl123": 3.12}, "angles_deg": {"Nb121–Cl123–Y106": 63, "Cl123–Nb121–O112": 82}, "imaginary_wavenumber_per_cm": 53, "bonded_neighbours_Å": {"Y106": "O80 2.19, O115 2.19, O111 2.24, O109 2.24, O88 2.39", "O112": "Nb121 1.85, Y101 2.47, Y94 2.50, Y98 2.72", "Nb121": "O112 1.85, Cl126 2.25, Cl125 2.29, Cl122 2.34, Cl124 2.51", "Cl123": "Y101 2.75, Y96 3.18"}, "bader_charges_e": {"Y106": 2.2, "O112": -1.22, "Nb121": 2.51, "Cl123": -0.79, "sum over the atoms from the gas": -0.48}, "gap_eV": {"r²SCAN+rVV10": 1.33, "HSE06-D3(BJ)": 2.29}, "dipole_e_Å": -0.68, "other_bonds_since_the_reactants": "Y94–Cl124, Y96–Cl123 and Y101–Cl123 formed, and Y98–O112 parted"}, {"state": "the path's end", "is": "a minimum", "energy_eV": -4.32, "lengths_Å": {"Cl123–Y106": 6.25, "Nb121–O112": 1.79, "Nb121–Cl123": 4.35}, "bonded_neighbours_Å": {"Y106": "O80 2.19, O115 2.19, O109 2.24, O111 2.26, O88 2.40", "O112": "Nb121 1.79, Y94 2.53, Y98 2.57, Y101 2.76", "Nb121": "O112 1.79, Cl126 2.27, Cl125 2.29, Cl122 2.30, Cl124 2.60", "Cl123": "Y101 2.82, Y108 2.89, Y96 3.00"}, "bader_charges_e": {"Y106": 2.2, "O112": -1.15, "Nb121": 2.49, "Cl123": -0.81, "sum over the atoms from the gas": -0.55}, "gap_eV": {"r²SCAN+rVV10": 0.97, "HSE06-D3(BJ)": 1.91}, "dipole_e_Å": -0.32, "other_bonds_since_the_reactants": "Y94–Cl124, Y96–Cl123, Y101–Cl123, Y105–Cl124 and Y108–Cl123 formed, and Y101–O112 parted"}]}, "structures": {"about": "Positions in Å of the reacting groups and the atoms that hold them, with the vacuum along +z. The minima and saddles are r²SCAN+rVV10's. The slab is periodic in its plane, so two bonded atoms may be printed a cell apart.", "the path's start": "O80 9.26 3.35 11.05; O88 9.47 0.75 12.41; Y94 14.78 6.42 12.77; Y96 13.13 10.00 12.86; Y98 13.36 3.04 12.94; Y101 11.10 6.46 13.00; Y105 16.81 2.89 13.21; Y106 9.33 2.99 13.21; Y108 9.02 9.93 13.17; O109 7.27 2.21 13.57; O111 9.37 5.20 13.53; O112 13.06 5.36 14.09; O115 11.39 2.41 13.68; Nb121 13.42 5.81 15.86; Cl122 13.93 6.68 17.97; Cl123 11.39 7.13 15.81; Cl124 14.49 8.19 15.03; Cl125 12.67 3.83 16.68; Cl126 15.74 5.20 15.45", "the saddle": "O80 9.27 3.35 11.05; O88 9.47 0.75 12.42; Y94 14.75 6.41 12.78; Y96 13.04 10.01 12.89; Y98 13.35 3.02 12.96; Y101 11.08 6.55 13.00; Y105 16.82 2.85 13.16; Y106 9.34 3.01 13.21; Y108 9.06 9.89 13.26; O109 7.28 2.22 13.57; O111 9.38 5.23 13.49; O112 12.93 5.42 14.18; O115 11.39 2.40 13.70; Nb121 12.99 5.78 16.00; Cl122 12.95 7.13 17.91; Cl123 11.45 8.33 15.07; Cl124 14.98 7.20 15.43; Cl125 10.86 5.02 16.41; Cl126 14.18 4.01 16.71", "the path's end": "O80 9.27 3.37 11.06; O88 9.46 0.76 12.43; Y94 14.82 6.35 12.76; Y96 13.00 10.03 12.91; Y98 13.35 2.98 12.87; Y101 11.08 6.62 13.08; Y105 16.80 2.90 13.23; Y106 9.35 3.03 13.22; Y108 9.09 9.90 13.28; O109 7.29 2.23 13.58; O111 9.42 5.25 13.58; O112 13.12 5.16 14.21; O115 11.40 2.41 13.69; Nb121 13.55 5.26 15.95; Cl122 14.10 7.41 16.55; Cl123 11.18 8.75 14.92; Cl124 16.04 5.22 15.20; Cl125 11.41 5.44 16.75; Cl126 14.01 3.31 17.00"}, "notes_on_the_results": {"doubts": ["In the path's start a ligand has all but passed to another Y atom, so the adsorption energy includes most of its transfer."]}, "run_times": ["search for a molecule's low forms with the learned potential OrbMol-v2 (6 atoms): 24 s on 8 vCPUs (AMD EPYC).", "search for the step's paths with the learned potential PET-MAD and D3(BJ) (126 atoms): 2,810 s on 16 vCPUs (Intel Xeon).", "r²SCAN+rVV10 relaxation, with the learned potential PET-MAD choosing the steps, 9 runs (120 to 126 atoms): 74 to 426 s each on 16 vCPUs (AMD EPYC, Intel Xeon, Intel Xeon 6975P-C).", "r²SCAN+rVV10 single point, with a search for lower electronic states, 15 runs (120 to 126 atoms): 106 to 300 s each on 16 vCPUs (AMD EPYC, AMD EPYC 9755, Intel Xeon).", "r²SCAN+rVV10 relaxation of a molecule in the DFT code, with the learned potential PET-MAD choosing the steps (6 atoms): 31 s on 8 vCPUs (AMD EPYC).", "r²SCAN+rVV10 single point of a molecule in the DFT code, with a search for lower electronic states (6 atoms): 42 s on 8 vCPUs (AMD EPYC).", "r²SCAN+rVV10 search for saddles and their ends in the DFT code, with the learned potential PET-MAD choosing the steps (126 atoms): 2,317 s on 16 vCPUs (Intel Xeon).", "search for the lowest product with the learned potential PET-MAD and D3(BJ) (126 atoms): 606 s on 16 vCPUs (AMD EPYC).", "rev-vdW-DF2 single point, with a search for lower electronic states, 2 runs (120 to 126 atoms): 100 to 124 s each on 16 vCPUs (Intel Xeon).", "RPBE single point, with a search for lower electronic states, 2 runs (120 to 126 atoms): 59 to 95 s each on 16 vCPUs (Intel Xeon).", "HSE06-D3(BJ) single point, with a search for lower electronic states, 2 runs (120 to 126 atoms): 19 to 21 s each on one H100.", "ωB97M-V single point, with a search for lower electronic states (126 atoms): 101 s on one H100.", "rev-vdW-DF2 single point of a molecule in the DFT code, with a search for lower electronic states (6 atoms): 33 s on 8 vCPUs (AMD EPYC).", "RPBE single point of a molecule in the DFT code, with a search for lower electronic states (6 atoms): 17 s on 8 vCPUs (Intel Xeon).", "HSE06-D3(BJ) single point of a molecule in the DFT code, with a search for lower electronic states (6 atoms): 39 s on 8 vCPUs (AMD EPYC).", "rev-vdW-DF2 single points on 3 structures in the DFT code, with a search for lower electronic states, 2 runs (126 atoms): 179 to 332 s each on 16 vCPUs (AMD EPYC, Intel Xeon 6975P-C).", "RPBE single points on 3 structures in the DFT code, with a search for lower electronic states, 2 runs (126 atoms): 405 to 594 s each on 16 vCPUs (AMD EPYC 9755, Intel Xeon).", "HSE06-D3(BJ) single points on 3 structures in the DFT code, with a search for lower electronic states, 2 runs (126 atoms): 65 to 74 s each on one H100.", "r²SCAN+rVV10 force constants by finite differences in the DFT code, 7 runs (120 to 126 atoms): 983 to 2,483 s each on 16 vCPUs (AMD EPYC, AMD EPYC 9755, Intel Xeon).", "r²SCAN+rVV10 force constants by finite differences in the DFT code (6 atoms): 117 s on 8 vCPUs (AMD EPYC).", "r²SCAN+rVV10 search for a saddle and its ends in the DFT code, with the learned potential PET-MAD choosing the steps (126 atoms): 1,071 s on 16 vCPUs (AMD EPYC 9755)."]}